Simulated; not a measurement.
{"formula": "Hf2(CN2)N2", "space_group": "P-3m1", "property": "point defect", "of": {"defect": "Si on N's site", "site": ["N", "2c", 0, 0, 0.1524]}, "method": {"name": "r²SCAN supercell at one k-point, searched from several starting structures in PBEsol, corrected for its size, and set against HSE06's band edges", "program": "VASP 6.6.1, with our DFT code for the band edges and the permittivity, and pydefect 0.10.1 for the correction", "known_error": "Twenty-four acceptors' levels were 0.26 eV from measured ones on average, and mostly too deep; formation energies were 0.5 eV off for Schottky and Frenkel pairs, nearly all in halides, and a like calculation of neutral oxygen vacancies was 0.8 eV off."}, "notes": ["The remaining notes are on the crystal's structure and ground state.", "The gap in r²SCAN is typically 20 to 30% too narrow, by our tests."], "caution": "Some of these results are doubtful; see the notes after them.", "structure": {"cell": {"a": 3.515, "c": 8.04}, "sites": [["Hf", "2d", "1/3", "2/3", 0.3358], ["C", "1a", 0, 0, 0], ["N", "2c", 0, 0, 0.1524], ["N", "2d", "1/3", "2/3", 0.6057]], "relaxed_in": "r²SCAN", "starting_structure": "a calculated one, made by putting other elements into a structure from the Materials Project or the Crystallography Open Database and relaxing it with the learned potential PET-OMat"}, "values": {"host_band_gap_eV": 3.54, "stable_charges": [3, 1, 0, -1], "further_charges_may_be_stable": true, "transition_levels": [{"charges": "+3/+1", "above_valence_band_eV": 1.11, "below_conduction_band_eV": 2.43}, {"charges": "+1/0", "above_valence_band_eV": 2.05, "below_conduction_band_eV": 1.5}, {"charges": "0/-1", "above_valence_band_eV": 2.19, "below_conduction_band_eV": 1.36}], "formation_energy_with_fermi_level_at_valence_band_top_eV": {"+3": 3.21, "+2": 4.69, "+1": 5.43, "0": 7.48, "-1": 9.67}, "formation_energy_with_fermi_level_in_mid_gap_eV": 7.2, "growth_for_these_energies": {"chemical_potentials_from_elements_at_0_K_eV": {"Si": -2.68, "N": -0.23}, "in_equilibrium_with": ["elemental C", "solid Hf₃N₄ from the Materials Project", "solid Si₃N₄ from the Materials Project"]}, "unpaired_electrons": {"+3": 0, "+1": 0, "0": 1, "-1": 0}, "capture_of_a_carrier": {"charge_before": -1, "captures": "hole", "zero_phonon_line_eV": 2.19, "relaxation_energy_eV": 0.96, "mean_phonon_energy_meV": 51, "huang_rhys_factor": null, "classical_barrier_to_nonradiative_capture_eV": 0.39, "emission_peak_if_radiative_eV": 1.23, "emission_width_at_300_K_eV": 0.6}}, "ground_state": {"method": "r²SCAN", "program": "our DFT code", "energy_above_hull_meV_per_atom": 0, "magnetic_order": "none"}, "notes_on_the_results": {"notes": ["Charges from +3 to −1 were calculated, in a supercell of 63 atoms whose images lie 10.1 Å apart. There, at one mean-value k-point, away from Γ, VASP relaxed 14 defect structures with PBEsol, and then, with r²SCAN, the best at each charge that the defect held. A relaxation stops, often at its first step in the second functional, once it is predicted to gain under 4 meV more in the first or 8 meV in the second, and that gain is counted. One that runs out of steps may have up to 50 meV left. The size correction (after Kumagai and Oba) uses a static permittivity of 16.9 to 18.3 by axis. Of two sites it is on the one that is lowest at a charge of −1, by 2.11 eV in PBEsol. Its other charges were started only there, and on another site its levels may differ.", "Aligned by the mean electrostatic potential, HSE06's valence-band top lies 0.42 eV below r²SCAN's, and its conduction-band bottom 0.32 eV above r²SCAN's, whose gap is 2.81 eV with the supercell's settings. These values leave out spin–orbit coupling, which hardly changes the ground state's gap. Unless it is said below, a deep level stays put while those edges move, so its depth changes by that edge's shift.", "The level (+3/+1) takes more than one electron at once (negative U), and there the charge +2 lies 0.37 eV higher.", "At a charge of −1, it has 1 C at 1.63 Å, where N had 1 C at 1.23 Å. At a charge of 0, with one unpaired electron and 57% of the atoms' spin on one N and one C, it has 1 C at 1.78 Å, 1 N at 1.86 Å and 2 Hf at 2.60 Å, where N had 1 C at 1.23 Å and 2 Hf at 2.51 Å, and lies 0.5 Å off the site, and one C atom has moved 1.0 Å away from the defect's site. At a charge of +1, it has 1 C at 1.73 Å, 1 N at 1.81 Å and 2 Hf at 2.57 Å, where N had 1 C at 1.23 Å and 2 Hf at 2.51 Å, and lies 0.4 Å off the site, and one N atom has moved 0.9 Å towards the defect's site. At a charge of +3, it has 2 N at 1.76 Å and 1 C at 1.80 Å, where N had 1 C at 1.23 Å, and lies 0.3 Å off the site, and 2 N atoms have moved 1.0 Å towards the defect's site.", "By these energies the crystal can't form from N₂ at 1000 K and 1 bar (−1.03 eV for N), so the growth that needs the least of that gas is taken, whether or not it is the best.", "At a charge of −1 the defect can capture a hole from the valence-band top, which frees 2.19 eV. The atoms then move, by 8.4 amu^½ Å in mass-weighted distance, and give 0.96 eV to phonons, so the emission peaks at 1.23 eV. Of that relaxation, 0.23 eV is the correction for the cell's size, mostly for the ions' polarisation beyond it. The motion and its forces are only those within the cell. By the forces that set off that motion, the phonons' mean energy is 51 meV, and so the Huang–Rhys factor is 19. That makes the band 0.52 eV wide at half its height in the cold, and 0.60 eV at 300 K. The two states' parabolas cross 0.39 eV up, which is the classical barrier to capture without light. Any error in HSE06's gap passes into these energies. Stiff modes rule the phonons' mean energy, and far softer ones the atoms' motion, so that Huang–Rhys factor can't be trusted. In our tests in GaN, this method's emission peaks were 0.15 to 0.9 eV too low.", "The supercell's shape and volume were held, and the strain around this Si reaches its images, so the formation energies may be too high or too low.", "The charge 0 is stable by only 0.07 eV, which is within this method's error, so it may not be stable at all. No charge more positive than +3 was calculated, though it may reach one, so a level may be missing, and the formation energy too high. Only the nearest neighbours are listed, so longer bonds may be left out. HSE06 often makes so wide a gap too narrow, by a few tenths of an eV or, in the widest, by over 2 eV, so levels may lie further from one edge or both than is given, and one just inside the true gap may be missed. The edges' error also passes into the formation energies of charged states, and of those with a shallow or localised carrier."]}, "run_times": {"this_property": ["Our DFT code, r²SCAN single point (7 atoms, 144 k-points): 6 s on 4 vCPUs (AMD EPYC).", "Our DFT code, HSE06 single point with band energies (7 atoms, 144 k-points, bands at 1 k-point): 23 s on 16 vCPUs (AMD EPYC).", "Our DFT code, r²SCAN single point with band energies (7 atoms, 243 k-points, bands at 4 k-points): 6 s on 4 vCPUs (AMD EPYC).", "Our DFT code, r²SCAN DFPT Γ-point phonons, permittivity and Born charges with their ground state (7 atoms, 144 k-points, further k-points of its own for the field's response): 16 s on 16 vCPUs (AMD EPYC).", "pydefect, finite-size charge corrections, 16 runs: 2 to 3 s each on 4 vCPUs, summing to 41 s.", "Its runs, timed or not, include those on the perfect crystal, and any on an element, but not those behind its hull of competing phases."]}}